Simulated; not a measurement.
{"formula": "Sr2Pd6GeSb", "space_group": "C2/m", "property": "electric field gradients and quadrupole couplings", "method": {"name": "r²SCAN", "program": "our DFT code", "known_error": "In our tests on 74 crystals, 83 quadrupole couplings of various elements lay typically 10% from the measured ones, and within 25% four times in five, though small ones can be far off."}, "notes": ["The gradients are for atoms at rest. Vzz is the tensor's principal value of largest size. A coupling is the size of eQVzz/h, for the isotope's tabulated quadrupole moment Q (Stone, IAEA, INDC(NDS)-0833, 2021). A site's number counts its element's sites in the structure's order.", "Spin–orbit coupling is left out, which can move the gradients at and beside Sb. In our tests it moved some heavy elements' by next to nothing, and Bi's in Bi₂Se₃ by over half."], "caution": "Some of these results are doubtful; see the notes after them.", "values": {"sites": {"Sr": {"Vzz_1e21_V_per_m2": 1.3, "asymmetry": 0.27, "isotope": "87Sr", "quadrupole_coupling_size_MHz": 9.57, "highest_NQR_line_MHz": 1.59}, "Pd1": {"Vzz_1e21_V_per_m2": -7.75, "asymmetry": 0.4, "isotope": "105Pd", "quadrupole_coupling_size_MHz": 124, "highest_NQR_line_MHz": 36.0}, "Pd2": {"Vzz_1e21_V_per_m2": -7.92, "asymmetry": 0.32, "isotope": "105Pd", "quadrupole_coupling_size_MHz": 126, "highest_NQR_line_MHz": 37.2}, "Ge": {"Vzz_1e21_V_per_m2": -12.5, "asymmetry": 0.44, "isotope": "73Ge", "quadrupole_coupling_size_MHz": 59.3, "highest_NQR_line_MHz": 9.73}, "Sb": {"Vzz_1e21_V_per_m2": 9.72, "asymmetry": 0.25, "Vzz_axis": "at 75° to its shortest bond (to Pd)", "isotope": "121Sb", "quadrupole_coupling_size_MHz": 128, "highest_NQR_line_MHz": 37.8}}}, "structure": {"cell": {"a": 12.18, "b": 5.621, "c": 8.485, "beta": 131.35}, "sites": [["Sr", "4i", 0.2507, 0, 0.7167], ["Pd", "4i", 0.2462, 0, 0.1085], ["Pd", "8j", 0.0145, 0.2468, 0.7736], ["Ge", "2a", 0, 0, 0], ["Sb", "2d", 0, 0.5, 0.5]], "relaxed_in": "r²SCAN", "starting_structure": "a calculated one from the Alexandria database"}, "ground_state": {"method": "r²SCAN", "program": "our DFT code", "energy_above_hull_meV_per_atom": 58, "magnetic_order": "none"}, "notes_on_the_results": {"notes": ["By Löwdin's projections, Sb's p orbital along the axis of Vzz holds 1.17 electrons, and the two across it 1.21 each on average. These counts move charge from anions to cations, so they compare only between sites with like neighbours, and to about 0.03 electron. In our tests an imbalance of under 0.2 electron followed the gradient poorly.", "The gradient at Pd1 and Pd2 is what is left of large parts that cancel. In our repeats of gradients over 0.3 × 10²¹ V/m² that passed our other checks, our DFT code's and VASP's sizes differed by over a quarter at 3 of 36 sites of Pd and 12 of 55 of Pt.", "At Sr, Pd1, Pd2 and Ge, a coarser mesh of k-points may change the gradient by up to a quarter, or by 0.04 × 10²¹ V/m² where it is small."]}, "run_times": {"this_property": ["Our DFT code, r²SCAN single point with electric field gradients, 2 runs (10 atoms): 26 s (900 k-points) and 32 s (2,025 k-points) on 16 vCPUs (AMD EPYC).", "Our DFT code, r²SCAN single point (10 atoms, 486 k-points): 17 s on 16 vCPUs (AMD EPYC).", "Together these used 20 vCPU-minutes."]}}